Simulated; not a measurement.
{"formula": "Y3C4", "space_group": "P4/mnc", "property": "surface energy and work function", "of": {"face": "(0 0 1)", "terminations": ["4 Y, with C at 0.17 Å beneath it as cut", "C, with Y5C4 at 0.65 Å beneath it as cut"]}, "method": {"name": "r²SCAN on a slab", "program": "dft", "known_error": "In our r²SCAN tests, work functions were 0.2 eV too low on average and up to 0.7 (37 faces of 16 crystals), and five elements' mean surface energies within 21% of measurement; compounds' are untested."}, "notes": ["The surface stress is rough: in our test on one face of a metal, it went from 0.8 to 1.9 N/m with the mesh and the thickness.", "The cut breaks 24.3 Y–Y (3.41 to 3.52 Å) and 15.2 Y–C (2.35 to 2.78 Å) bonds per nm², for the two new faces together.", "The slab's two sides differ, so its energy and stress are their means, and any pair of numbers is in the order of the terminations.", "The slab is bare and stoichiometric. A learned potential (PET-OMat) chose its cut and starting positions, from which r²SCAN relaxed it, with its middle held. A reconstruction may have been missed, and no other thickness was tried."], "values": {"mean_surface_energy_J_per_m2": 1.48, "work_function_eV": [3.13, 3.4], "mean_tensile_surface_stress_averaged_over_directions_N_per_m": 2.7, "outer_atoms_move_out_from_slab_middle_A": [{"Y": 0.04}, {"C": 0.18}]}, "structure": {"cell": {"a": 8.118, "c": 16.002}, "sites": [["Y", "2a", 0, 0, 0], ["Y", "4e", 0, 0, 0.3127], ["Y", "8h", 0.202, 0.4044, 0], ["Y", "16i", 0.0998, 0.7117, 0.1466], ["C", "4e", 0, 0, 0.1573], ["C", "4e", 0, 0, 0.4595], ["C", "8g", 0.3503, 0.8503, 0.25], ["C", "8h", 0.1058, 0.6954, 0], ["C", "16i", 0.0982, 0.3064, 0.3264]], "relaxed_in": "r²SCAN", "starting_structure": "a calculated one from the Materials Project", "slab": {"atoms": 70, "thickness_A": 16.0, "surface_cell": {"a": 8.12, "b": 8.12, "gamma": 90.0}}}, "ground_state": {"method": "r²SCAN", "program": "dft", "energy_above_hull_meV_per_atom": 0, "magnetic_order": "none"}, "run_times": {"this_property": ["The learned potential PET-OMat, first guess at the structure, which DFT may not use (70 atoms): 14 s on 4 vCPUs (Intel Xeon).", "The learned potential PET-OMat, screening and relaxations of candidate slabs, 5 runs: from 11 s (at most 112 atoms) to 11 min (at most 200 atoms, 5 faces) on 16 vCPUs, summing to 22 min.", "r²SCAN relaxation in a fixed cell, 5 runs (cell with vacuum): from 44 s (70 atoms, 25 k-points, 6 steps) to 18 min (140 atoms, 15 k-points, 11 steps) on 16 vCPUs (AMD EPYC), summing to 42 min.", "r²SCAN single point, 8 runs: from 57 s (70 atoms, 245 k-points) to 6.9 min (140 atoms, 28 k-points, cell with vacuum) on 16 vCPUs (AMD EPYC), summing to 31 min.", "r²SCAN single point with band energies (140 atoms, 28 k-points, bands at 14 k-points, cell with vacuum): 8.8 min on 16 vCPUs (AMD EPYC).", "Together these used 28 vCPU-hours.", "These runs were for 5 cuts of its faces together."]}}